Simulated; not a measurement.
{"material": "amorphous Hf₀.₆Mg₀.₄O₁.₆ on monolayer MoTe₂", "family": "amorphous insulators on monolayer channels", "design": {"channel": "MoTe2", "host": "Hf", "guest": "Mg", "share": 0.4, "nitrogen": 0}, "what": "one cell of amorphous Hf₀.₆Mg₀.₄O₁.₆", "formula": "Hf24Mg16O64", "method": "Quenched from the melt with the learned potential PET-MAD, which also gave the vibrations, and relaxed with its cell in r²SCAN (our DFT code). The gap with vibrations is from one snapshot, so its difference from the gap at rest is noisy. A gap is at Γ. It passes over one filled level for every 20 anions, and up to as many empty ones that are spread over fewer than ten atoms. The optical permittivity is from r²SCAN in VASP.", "check_against_measurements": {"summary": "This method failed its check, against 20 barriers for holes by photoemission on MoS₂ and WS₂ of one or more layers. A change of insulator was 1.31 eV off (root mean square), where 0.5 was allowed and predicting no change gives 1.28. The values were 1.0 eV off, and the worst, one each of TiO₂ and ZnO, 2.5 eV. Three changes of channel on silica were 0.95 eV off, against 0.57. Six conduction edges by internal photoemission were from 0.4 eV too low to 1.4 eV too high. These figures are from before hydrogen was tethered to the anions in the melt. The channel's gap, which the barrier for electrons subtracts, is unchecked, as are the density, the permittivity and the bonds.", "properties": {}}, "caveats": ["By our own rule, a cell is partly crystallised if its cations' strongest Bragg peak is over half a perfect crystal's. Glassy ones have 0.15 to 0.4 of it, and some lie between.", "The hybrid's gaps of these glasses can miss those of real films by about 2 eV either way. Silica's is 9.9 eV against a measured 8.9 (Afanas'ev and Stesmans, 2000)."], "quench_ps": 13.8, "partly_crystallised": false, "density_g_cm3": 6.86, "optical_permittivity_zz": 3.514, "gap_ev": {"r2scan": 4.527, "hse06": 5.494, "dielectric_dependent_pbe0": 6.556, "dielectric_dependent_pbe0_with_vibrations": 6.189}, "cations": {"Hf": {"anions_around": 6.083, "median_bond_angstrom": 2.093}, "Mg": {"anions_around": 4.688, "median_bond_angstrom": 2.019}}, "largest_force_left_ev_angstrom": 0.021, "structure_from_learned_potential": {"lattice_angstrom": [[11.142, 0.0, 0.0], [0.0, 11.142, 0.0], [0.0, 0.0, 11.142]], "sites_fractional": [["Hf", 0.4947, 0.0724, 0.0846], ["O", 0.4197, 0.9213, 0.2258], ["O", 0.0634, 0.1968, 0.4491], ["Hf", 0.9015, 0.7385, 0.8937], ["Mg", 0.6088, 0.4696, 0.8179], ["O", 0.1831, 0.8812, 0.0936], ["O", 0.9074, 0.5535, 0.8999], ["Mg", 0.717, 0.8906, 0.9958], ["O", 0.6721, 0.1143, 0.7104], ["O", 0.3047, 0.7174, 0.6886], ["O", 0.2817, 0.9498, 0.8078], ["Mg", 0.4291, 0.2905, 0.9215], ["O", 0.9859, 0.3705, 0.334], ["O", 0.5559, 0.1308, 0.2625], ["Mg", 0.1602, 0.8963, 0.9205], ["Hf", 0.9281, 0.0759, 0.941], ["Mg", 0.0668, 0.8474, 0.3983], ["O", 0.1784, 0.448, 0.4605], ["Hf", 0.9973, 0.1936, 0.2672], ["Hf", 0.4088, 0.7596, 0.3502], ["O", 0.9307, 0.0002, 0.7002], ["Hf", 0.2313, 0.5933, 0.5603], ["Hf", 0.7313, 0.8197, 0.4123], ["O", 0.2624, 0.2597, 0.8922], ["O", 0.4283, 0.4711, 0.9503], ["O", 0.4093, 0.8802, 0.4787], ["O", 0.8053, 0.2251, 0.2276], ["Mg", 0.5241, 0.2998, 0.225], ["O", 0.1098, 0.723, 0.5364], ["O", 0.1924, 0.5271, 0.9198], ["O", 0.6339, 0.9702, 0.4289], ["O", 0.3067, 0.095, 0.3747], ["Hf", 0.0068, 0.8439, 0.6444], ["Hf", 0.8299, 0.1283, 0.6342], ["O", 0.1544, 0.9529, 0.5672], ["Mg", 0.5046, 0.0874, 0.7132], ["O", 0.5458, 0.307, 0.7942], ["O", 0.6814, 0.726, 0.5635], ["Mg", 0.4508, 0.7868, 0.0909], ["Hf", 0.0273, 0.3608, 0.5249], ["O", 0.0154, 0.731, 0.2704], ["Hf", 0.3331, 0.8879, 0.6439], ["Hf", 0.4492, 0.5179, 0.1183], ["Mg", 0.7586, 0.3576, 0.1131], ["Mg", 0.2097, 0.3948, 0.2839], ["O", 0.9793, 0.1552, 0.0862], ["Hf", 0.0409, 0.5128, 0.0158], ["O", 0.0361, 0.4535, 0.6947], ["O", 0.5521, 0.2474, 0.0534], ["Mg", 0.9187, 0.8426, 0.16], ["Hf", 0.9547, 0.55, 0.3056], ["Hf", 0.1686, 0.7179, 0.1687], ["Hf", 0.6661, 0.2018, 0.8823], ["O", 0.1522, 0.2502, 0.2008], ["O", 0.0526, 0.8109, 0.815], ["O", 0.8616, 0.5048, 0.1557], ["O", 0.5449, 0.9111, 0.0218], ["O", 0.8517, 0.2019, 0.8246], ["O", 0.915, 0.906, 0.9938], ["O", 0.3555, 0.7571, 0.9432], ["O", 0.9324, 0.5216, 0.487], ["O", 0.3184, 0.0964, 0.0924], ["O", 0.7335, 0.0712, 0.9922], ["O", 0.4869, 0.098, 0.8942], ["O", 0.8844, 0.2999, 0.6258], ["O", 0.8993, 0.8422, 0.4882], ["O", 0.3782, 0.3944, 0.2272], ["Mg", 0.4363, 0.9132, 0.8818], ["O", 0.0303, 0.3529, 0.9181], ["O", 0.7408, 0.8009, 0.8475], ["Mg", 0.6172, 0.7675, 0.728], ["Mg", 0.4694, 0.0179, 0.3801], ["O", 0.3507, 0.0901, 0.6325], ["O", 0.7974, 0.9258, 0.2609], ["O", 0.7534, 0.4905, 0.709], ["O", 0.1604, 0.2439, 0.6592], ["O", 0.1171, 0.5285, 0.1917], ["O", 0.0659, 0.0121, 0.2899], ["O", 0.7406, 0.3696, 0.9311], ["O", 0.8997, 0.7032, 0.7007], ["O", 0.7934, 0.7392, 0.0818], ["O", 0.3492, 0.6633, 0.1848], ["Hf", 0.7312, 0.0832, 0.3129], ["Hf", 0.7029, 0.6282, 0.1846], ["O", 0.0427, 0.6943, 0.0336], ["O", 0.2923, 0.4891, 0.7038], ["O", 0.5619, 0.6525, 0.077], ["O", 0.4992, 0.9004, 0.7181], ["Hf", 0.1758, 0.3849, 0.7919], ["O", 0.3596, 0.6242, 0.4478], ["Hf", 0.239, 0.9977, 0.2277], ["Hf", 0.2069, 0.1182, 0.5217], ["Mg", 0.2322, 0.1171, 0.7896], ["Hf", 0.8118, 0.6051, 0.59], ["O", 0.6156, 0.4531, 0.1859], ["O", 0.5882, 0.7354, 0.3038], ["O", 0.8245, 0.1223, 0.4552], ["O", 0.2277, 0.8228, 0.3147], ["Hf", 0.8837, 0.3889, 0.7999], ["O", 0.1034, 0.0718, 0.9038], ["O", 0.7971, 0.647, 0.3455], ["Mg", 0.1596, 0.1948, 0.0295], ["Hf", 0.3622, 0.6154, 0.8356], ["O", 0.5297, 0.6226, 0.7832]]}, "structure_after_r2scan": {"lattice_angstrom": [[11.113, 0.12, 0.22], [0.12, 11.218, 0.053], [0.22, 0.053, 11.067]], "sites_fractional": [["Hf", 0.4957, 0.0693, 0.0809], ["O", 0.4221, 0.9201, 0.223], ["O", 0.0651, 0.2003, 0.4581], ["Hf", 0.9007, 0.7373, 0.8884], ["Mg", 0.6065, 0.4779, 0.8295], ["O", 0.1613, 0.8894, 0.0968], ["O", 0.905, 0.555, 0.9013], ["Mg", 0.7171, 0.8924, 0.9928], ["O", 0.672, 0.1208, 0.7044], ["O", 0.2956, 0.7171, 0.6949], ["O", 0.2744, 0.9493, 0.8135], ["Mg", 0.4233, 0.2948, 0.9233], ["O", 0.9849, 0.3718, 0.3391], ["O", 0.5589, 0.124, 0.2575], ["Mg", 0.138, 0.9059, 0.9205], ["Hf", 0.9195, 0.0842, 0.9529], ["Mg", 0.0645, 0.8435, 0.3886], ["O", 0.181, 0.4537, 0.4573], ["Hf", 0.9943, 0.1941, 0.2809], ["Hf", 0.4086, 0.7579, 0.3495], ["O", 0.9292, 0.0027, 0.6814], ["Hf", 0.2343, 0.5932, 0.5611], ["Hf", 0.7341, 0.8177, 0.4095], ["O", 0.2601, 0.2592, 0.8924], ["O", 0.4245, 0.473, 0.9561], ["O", 0.4078, 0.8774, 0.4782], ["O", 0.8025, 0.2292, 0.2311], ["Mg", 0.5312, 0.2945, 0.2248], ["O", 0.1168, 0.7269, 0.5295], ["O", 0.19, 0.5249, 0.9178], ["O", 0.6373, 0.9712, 0.4294], ["O", 0.3088, 0.0931, 0.3719], ["Hf", 0.007, 0.845, 0.638], ["Hf", 0.832, 0.1353, 0.626], ["O", 0.1596, 0.9537, 0.5755], ["Mg", 0.5088, 0.0725, 0.7094], ["O", 0.5491, 0.3187, 0.7996], ["O", 0.6814, 0.728, 0.5647], ["Mg", 0.4609, 0.7787, 0.0902], ["Hf", 0.0325, 0.3657, 0.5282], ["O", 0.0208, 0.7286, 0.2639], ["Hf", 0.3286, 0.885, 0.6471], ["Hf", 0.4555, 0.513, 0.1225], ["Mg", 0.7689, 0.3605, 0.1162], ["Mg", 0.2117, 0.3912, 0.2803], ["O", 0.9784, 0.1459, 0.1003], ["Hf", 0.0352, 0.5144, 0.0182], ["O", 0.0362, 0.4547, 0.6978], ["O", 0.541, 0.2469, 0.0508], ["Mg", 0.9264, 0.8345, 0.1479], ["Hf", 0.9605, 0.5522, 0.3063], ["Hf", 0.1773, 0.7192, 0.1546], ["Hf", 0.6601, 0.2055, 0.8799], ["O", 0.1499, 0.247, 0.2036], ["O", 0.0509, 0.8133, 0.8074], ["O", 0.8715, 0.5046, 0.154], ["O", 0.5426, 0.9067, 0.0135], ["O", 0.8491, 0.2016, 0.8256], ["O", 0.9132, 0.9101, 0.9847], ["O", 0.3417, 0.7507, 0.9606], ["O", 0.9389, 0.529, 0.4892], ["O", 0.3163, 0.0891, 0.0865], ["O", 0.7224, 0.0736, 0.0013], ["O", 0.4883, 0.0985, 0.8894], ["O", 0.8836, 0.3064, 0.6265], ["O", 0.8983, 0.8352, 0.4836], ["O", 0.3831, 0.3897, 0.2312], ["Mg", 0.4236, 0.9108, 0.8874], ["O", 0.0258, 0.3543, 0.9236], ["O", 0.7406, 0.8023, 0.8443], ["Mg", 0.6145, 0.7661, 0.7325], ["Mg", 0.4711, 0.0135, 0.3777], ["O", 0.3528, 0.0864, 0.6319], ["O", 0.8046, 0.9225, 0.2557], ["O", 0.7539, 0.4976, 0.7168], ["O", 0.1665, 0.2487, 0.6579], ["O", 0.1219, 0.5289, 0.1877], ["O", 0.0716, 0.0155, 0.3081], ["O", 0.7395, 0.3699, 0.9373], ["O", 0.9039, 0.7019, 0.6984], ["O", 0.7959, 0.7387, 0.0775], ["O", 0.3561, 0.658, 0.189], ["Hf", 0.7339, 0.079, 0.307], ["Hf", 0.7068, 0.6256, 0.182], ["O", 0.043, 0.6963, 0.028], ["O", 0.295, 0.4884, 0.7037], ["O", 0.5709, 0.6435, 0.0709], ["O", 0.4936, 0.8946, 0.7215], ["Hf", 0.1758, 0.3849, 0.7913], ["O", 0.3703, 0.6234, 0.4542], ["Hf", 0.2392, 0.9956, 0.2286], ["Hf", 0.2094, 0.1161, 0.5226], ["Mg", 0.2332, 0.1188, 0.7893], ["Hf", 0.8131, 0.6086, 0.5931], ["O", 0.6222, 0.4498, 0.1894], ["O", 0.5906, 0.7371, 0.2978], ["O", 0.831, 0.1241, 0.4446], ["O", 0.2305, 0.8185, 0.3066], ["Hf", 0.8816, 0.3902, 0.8037], ["O", 0.0921, 0.0815, 0.8981], ["O", 0.7992, 0.6463, 0.3419], ["Mg", 0.1544, 0.1928, 0.031], ["Hf", 0.3518, 0.6157, 0.8404], ["O", 0.5223, 0.627, 0.7901]]}, "run_times": ["r²SCAN and HSE06 on the channel in our DFT code, 2 runs (3 to 12 atoms): 17 to 235 s each on 16 vCPUs (AMD EPYC, Intel Xeon).", "melt, quench and vibrations of the glass with PET-MAD, 6 runs (104 atoms): 1,534 to 2,556 s each on 4 vCPUs (AMD EPYC).", "r²SCAN relaxation of the glass in our DFT code, 6 runs (104 atoms): 89 to 651 s each on 16 vCPUs (AMD EPYC, Intel Xeon).", "levels of the glass in our DFT code, once with HSE06 and twice with dielectric-dependent PBE0, 6 runs (104 atoms): 507 to 1,567 s each on 16 vCPUs (AMD EPYC, Intel Xeon).", "melt and quench of the film with PET-MAD, 16 runs (160 atoms): 1,097 to 3,594 s each on 4 vCPUs (AMD EPYC, Intel Xeon).", "relaxation of the sheet on the film with PET-MAD and D3, 16 runs (196 atoms): 483 to 743 s each on 4 vCPUs (AMD EPYC).", "r²SCAN+rVV10 relaxation of the stack in our DFT code, 16 runs (196 atoms): 129 to 332 s each on 16 vCPUs (AMD EPYC, Intel Xeon)."]}